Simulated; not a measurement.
{"formula": "NiPtHfO6", "space_group": "P4_2nm", "property": "orbital make-up of the electronic states", "method": {"name": "r²SCAN+U (U = 2.4 eV on Ni), with Löwdin's projections of the states", "program": "our DFT code", "known_error": "In our tests on eleven compounds of Cr to Ni, VASP's U, which acts on other orbitals than our DFT code's, gave the d states 1 to 9 points more of the valence edge, in one made the lowest empty state another band's, and moved the d states' centre up by up to 0.4 eV and the anion's p down by up to 0.6 in the five where those were compared, while another choice of orbitals often changes a share by 10 to 60% of itself."}, "notes": ["Our DFT code projects the states on free atoms' orbitals, made orthogonal by Löwdin's method, and our own script averages over energy, so counts and shares are approximate.", "A shell's centre is the mean energy of the middle 80% of its filled states, over all its element's atoms, and its marks are the means around their 10% and 90% points. Its count includes its share of the bonds, so a formally empty shell has one too.", "What a shell has below the lowest energy that is counted, as in the 2s bands of N, O and F, is left out, so its count can be short.", "Energies are from the valence-band top, and states are counted down to −12 eV. A shell may have gaps between its marks, so its centre is a mean and needn't be a level. Weight in a distant band can pull a mark far out, and the centre too.", "The U lowers the filled states of the shell that it acts on and raises the empty ones, so these figures depend on its size.", "The shares of the highest filled and the lowest empty state are means over any states that are degenerate with them. Those within 0.3 eV can differ, since a flatter band nearby can outweigh that state.", "The rest of the states lies in shells that aren't named, such as most elements' outer s, or in no orbital, as between the atoms. Most metals' empty p shells aren't projected on, so their neighbours' counts and shares take in part of that weight.", "The remaining notes are on the crystal's structure and ground state.", "With spin–orbit coupling a gap in r²SCAN+U is usually too narrow, so it needn't be nearer the real one than the gap without.", "The magnetic orders were compared without spin–orbit coupling, which is strong on Pt, and can change which is lowest.", "r²SCAN+U can choose the wrong magnetic order, or give one to a crystal that really has none."], "caution": "The crystal's structure or ground state is in some doubt; see the notes after the results.", "structure": {"cell": {"a": 4.652, "c": 9.34}, "sites": [["Ni", "2a", 0, 0, 0], ["Pt", "2a", 0, 0, 0.3356], ["Hf", "2a", 0, 0, 0.6661], ["O", "4c", 0.1886, 0.1886, 0.1727], ["O", "4c", 0.1979, 0.1979, 0.4954], ["O", "4c", 0.2088, 0.2088, 0.8342]], "relaxed_in": "r²SCAN+U (U = 2.4 eV on Ni)", "starting_structure": "a calculated one from the Alexandria database"}, "values": {"filled_shells": {"Ni 3d": {"electrons_per_atom": 8.1, "centre_eV": -2.95, "lower_mark_eV": -5.4, "upper_mark_eV": -1.0}, "Pt 5d": {"electrons_per_atom": 7.2, "centre_eV": -4.95, "lower_mark_eV": -7.0, "upper_mark_eV": -0.8}, "Hf 5d": {"electrons_per_atom": 1.6, "centre_eV": -3.82, "lower_mark_eV": -6.7, "upper_mark_eV": -1.3}, "O 2p": {"electrons_per_atom": 4.9, "centre_eV": -3.09, "lower_mark_eV": -6.4, "upper_mark_eV": -0.7}}, "shares_within_0.3_eV_of_the_valence_band_top_percent": {"O 2p": 68, "Pt 5d": 15, "Ni 3d": 13, "Hf 5d": 1, "the rest": 3}, "shares_within_0.3_eV_of_the_conduction_band_bottom_percent": {"O 2p": 61, "Pt 5d": 27, "Ni 3d": 7, "Hf 5d": 2, "the rest": 3}, "shares_of_the_highest_filled_state_percent": {"O 2p": 58, "Ni 3d": 18, "Pt 5d": 17, "Hf 5d": 2, "the rest": 5}, "shares_of_the_lowest_empty_state_percent": {"O 2p": 57, "Pt 5d": 31, "Hf 5d": 6, "Ni 3d": 5, "the rest": 2}}, "ground_state": {"method": "r²SCAN+U", "program": "our DFT code", "energy_above_hull_meV_per_atom": 128, "magnetic_order": "antiferromagnetic"}, "notes_on_the_results": {"notes": ["These states are calculated without spin–orbit coupling, which would split Hf 5d and Pt 5d, and could mix or swap the make-up of the band edges.", "The remaining notes are on the crystal's structure and ground state.", "The electrons with a U may settle in several states, and this is the lowest that a search found in this cell.", "The crystal has moments on Pt, which has no U, and in our tests on such compounds so narrow a gap in r²SCAN+U was typically a seventh of HSE06's."]}, "run_times": {"this_property": ["Our DFT code, r²SCAN+U single point with density of states (36 atoms, 5×5×5 k-mesh, 9×9×9 k-mesh for the density of states, spin-polarised): 2.9 min on 16 vCPUs (AMD EPYC)."]}}